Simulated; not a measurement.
{"formula": "Ca2PtGa3", "space_group": "P6_3/mmc", "property": "orbital make-up of the electronic states", "method": {"name": "r²SCAN, with Löwdin's projections of the states", "program": "our DFT code", "known_error": "In our tests on 61 crystals, our DFT code and VASP agreed within 0.05 eV on a centre and 1 point on a share nine times in ten, but another choice of orbitals often changes a share by 10 to 60% of itself, and typically moves a centre by 0.1 eV, or by 0.3 for an early metal's d and 0.7 for a metal's p."}, "notes": ["Our DFT code projects the states on free atoms' orbitals, made orthogonal by Löwdin's method, and our own script averages over energy, so counts and shares are approximate.", "A shell's centre is the mean energy of the middle 80% of its filled states, over all its element's atoms, and its marks are the means around their 10% and 90% points. Its count includes its share of the bonds, so a formally empty shell has one too.", "Energies are from the Fermi level, and states are counted down to −12 eV, or −17 for Ga 4s and Ga 4p. A shell may have gaps between its marks, so its centre is a mean and needn't be a level. Weight in a distant band can pull a mark far out, and the centre too.", "Densities of states are of both spins, and are converged to about 5%, except beside narrow peaks and in dips. Those at the Fermi level are averaged over about 0.1 eV, so beside a steep edge they take in its tail.", "The rest of the states lies in shells that aren't named, such as most elements' outer s, or in no orbital, as between the atoms. Most metals' empty p shells aren't projected on, so their neighbours' counts and shares take in part of that weight.", "The empty d shell of Ca is projected on for the shares, and not for the counts.", "The d shell of Ca is wide enough to take in part of the neighbours' states, so its weight at the Fermi level can be too high.", "These states are calculated without spin–orbit coupling, which would split Pt 5d."], "caution": "The crystal's structure or ground state is in some doubt; see the notes after the results.", "structure": {"cell": {"a": 5.533, "c": 8.656}, "sites": [["Ca", "4f", "1/3", "2/3", 0.056], ["Pt", "2a", 0, 0, 0], ["Ga", "6h", 0.8347, 0.6694, 0.25]], "relaxed_in": "r²SCAN", "starting_structure": "a calculated one from the Alexandria database"}, "values": {"filled_shells": {"Pt 5d": {"electrons_per_atom": 9.0, "centre_eV": -3.71, "lower_mark_eV": -5.1, "upper_mark_eV": -2.5}, "Ga 4s": {"electrons_per_atom": 1.2, "centre_eV": -6.6, "lower_mark_eV": -9.6, "upper_mark_eV": -2.3}, "Ga 4p": {"electrons_per_atom": 2.6, "centre_eV": -3.06, "lower_mark_eV": -7.5, "upper_mark_eV": -0.6}}, "states_at_the_fermi_level_per_eV_per_atom": 0.33, "mean_states_per_eV_per_atom_in_ranges_from_the_fermi_level": {"−1.5 to 0 eV": 0.39, "−0.3 to 0 eV": 0.26, "0 to 0.3 eV": 0.35, "0 to 1.5 eV": 0.4}, "shares_at_the_fermi_level_percent": {"Ga 4p": 52, "Ca 3d": 25, "Pt 5d": 10, "Ga 4s": 6, "the rest": 7}, "states_at_the_fermi_level_per_eV_per_atom_of_its_element": {"Ca 3d": 0.25, "Pt 5d": 0.21, "Ga 4s": 0.038, "Ga 4p": 0.34}}, "ground_state": {"method": "r²SCAN", "program": "our DFT code", "energy_above_hull_meV_per_atom": 16, "magnetic_order": "none"}, "notes_on_the_results": {"notes": ["Within 1.5 eV of the Fermi level the density of states, per eV and atom and averaged over about 0.1 eV, is highest (0.69) at +1.30 eV. Within 1.5 eV of the Fermi level it is lowest (0.20) at +0.65 eV.", "The remaining notes are on the crystal's structure and ground state.", "Another structure of this formula, one from Alexandria in space group Cm, lies 13 meV per atom below the crystal."]}, "run_times": {"this_property": ["Our DFT code, r²SCAN single point with density of states, 2 runs (12 atoms, 256 k-points, 1,568-point k-mesh for the density of states): 15 to 16 s each on 16 vCPUs (AMD EPYC).", "Of these, the runs added for the analysis of the shells (methods run: r²SCAN) used 4.3 vCPU-minutes.", "Of these, the runs added for the analysis of the Fermi level (methods run: r²SCAN) used 4.0 vCPU-minutes.", "A calculation may also rest on runs that weren't added for it."]}}